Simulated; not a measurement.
{"formula": "NaCu2TaSe4", "space_group": "P-42m", "property": "Bader charges", "method": {"name": "r²SCAN+rVV10, with Bader's analysis of the density", "program": "our DFT code", "known_error": "In our tests on over 100 crystals, our DFT code's and VASP's mean charges of an element differed by 0.01 e in the median, and by about 0.3 e at most, in perchlorates, where our DFT code's match a calculation with all the electrons."}, "notes": ["A Bader charge is not an oxidation state: in a salt it's usually smaller, and in an alloy it also counts how the atoms share the space.", "Our own script averages the atoms' charges, and gives any maximum of the density on a bond between two like atoms of a non-metal or metalloid to those atoms.", "The values leave out spin–orbit coupling.", "The remaining notes are on the crystal's structure and ground state.", "r²SCAN+rVV10 puts Cu's and Ag's filled d levels too high, so such a compound's gap is typically 0.6 to 1.1 eV too narrow, and can close."], "values": {"mean_charges_e": {"Na": 0.86, "Cu": 0.35, "Ta": 1.71, "Se": -0.81}, "mean_basin_volumes_Å3": {"Na": 11.3, "Cu": 14.9, "Ta": 15.2, "Se": 37.7}}, "structure": {"cell": {"a": 5.631, "c": 6.999}, "sites": [["Na", "1a", 0, 0, 0], ["Cu", "2f", 0.5, 0, 0.5], ["Ta", "1c", 0, 0, 0.5], ["Se", "4n", 0.2507, 0.2507, 0.3011]], "relaxed_in": "r²SCAN+rVV10", "starting_structure": "a calculated one from the Open Quantum Materials Database"}, "ground_state": {"method": "r²SCAN+rVV10", "program": "our DFT code", "energy_above_hull_meV_per_atom": 42, "magnetic_order": "none"}, "notes_on_the_results": {"notes": ["The basins leave out 7% of the cell, where the density is under 0.001 electrons per bohr³."]}, "run_times": {"this_property": ["Our DFT code, r²SCAN+rVV10 single point with Bader charges (8 atoms, 192 k-points): 16 s on 4 vCPUs (AMD EPYC)."]}}